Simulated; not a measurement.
{"formula": "K3BiSe3", "space_group": "P2_13", "property": "lattice thermal conductivity", "of": {"temperature_K": 300}, "method": {"name": "the phonons' Boltzmann equation with three-phonon, four-phonon and isotope scattering, and wave-like tunnelling between branches, on forces from r²SCAN+rVV10", "program": "The DFT code, phono3py 4.13 and FourPhonon 1.3, with our own scripts for the force constants", "known_error": "In our test of r²SCAN near 300 K on 7 crystals with such strongly damped phonons, it was typically a factor of 1.4 from the measured value, and mostly too low."}, "notes": ["The conductivity is a mean over directions, for the perfect lattice as it is at 0 K, whether or not that survives to this temperature.", "The force constants were fitted to the forces in 50 randomly displaced supercells, with Born charges found by perturbation theory with r²SCAN.", "The strongest bonds set the cubic forces' share, which says little of a loosely held atom.", "The carriers' medians are weighted by the heat that each mode carries, and that of the free path needn't be the product of the other two. These medians follow whichever modes still carry the heat, so more scattering can raise them.", "Branches are counted from the lowest at each wavevector.", "The phonons' mesh has 125 wavevectors, and a listed mode's share of the heat is that of all its equivalent wavevectors together. The modes nearest Γ also stand for the longer waves that the mesh misses, so their shares, and those of the lowest frequencies, depend on the mesh.", "Tunnelling between branches is in the conductivity, and is left out of the shares of the heat and of the medians.", "Wavevectors q are in the reciprocal axes of the conventional cell.", "The vibrations are calculated without spin–orbit coupling, which can shift them with such heavy atoms.", "The remaining notes are on the crystal's structure and ground state.", "Without spin–orbit coupling, the gap in r²SCAN+rVV10 of a compound of Pb, Bi or Po can be far wider than the real one, as it is in PbTe and Bi₂Te₃.", "With spin–orbit coupling a gap in r²SCAN+rVV10 is usually too narrow, so it needn't be nearer the real one than the gap without."], "caution": "Some of these results are doubtful; see the notes after them.", "values": {"conductivity_W_per_m_K": 0.47, "isotopically_pure_conductivity_W_per_m_K": 0.47, "conductivity_in_100_nm_grains_W_per_m_K": 0.4, "frequency_below_which_heat_is_carried_in_100_nm_grains_cm-1": {"50%": 23, "90%": 68}, "percent_of_heat_by_the_lowest_three_branches_in_100_nm_grains": 77, "lattice_thermal_diffusivity_mm2_per_s": 0.38, "isochoric_heat_capacity_MJ_per_m3_K": 1.24, "heat_carriers": {"median_free_path_nm": 16, "median_speed_km_per_s": 1.3, "median_lifetime_ps": 11, "percent_of_heat_capacity_that_carries_half_the_heat": 0.72}, "frequency_below_which_heat_is_carried_cm-1": {"50%": 21, "90%": 56}, "percent_of_heat_by_frequency_cm-1": {"0 to 20": 47, "20 to 40": 41, "40 to 60": 3, "60 to 80": 2, "80 to 100": 2, "100 to 120": 1, "over 120": 5}, "percent_of_heat_by_branch": {"1": 32, "2": 23, "3": 25, "4": 3, "5": 2, "6": 0, "7 to 84": 13}, "modes_that_carry_the_most_heat": [{"branch": 3, "at": "q = (1/5, 1/5, 0)", "equivalent_wavevectors": 12, "frequency_cm-1": 24, "speed_km_per_s": 2.1, "lifetime_ps": 12, "percent_of_heat": 10.0}, {"branch": 3, "at": "q = (1/5, 0, 0)", "equivalent_wavevectors": 6, "frequency_cm-1": 19, "speed_km_per_s": 2.5, "lifetime_ps": 13, "percent_of_heat": 9.5}, {"branch": 1, "at": "q = (1/5, 0, 0)", "equivalent_wavevectors": 6, "frequency_cm-1": 10, "speed_km_per_s": 1.4, "lifetime_ps": 36, "percent_of_heat": 8.7}, {"branch": 1, "at": "q = (1/5, 1/5, 0)", "equivalent_wavevectors": 12, "frequency_cm-1": 14, "speed_km_per_s": 1.3, "lifetime_ps": 22, "percent_of_heat": 8.0}, {"branch": 2, "at": "q = (1/5, 0, 0)", "equivalent_wavevectors": 6, "frequency_cm-1": 10, "speed_km_per_s": 1.4, "lifetime_ps": 28, "percent_of_heat": 6.5}, {"branch": 2, "at": "q = (1/5, 1/5, 0)", "equivalent_wavevectors": 12, "frequency_cm-1": 16, "speed_km_per_s": 1.6, "lifetime_ps": 10, "percent_of_heat": 5.0}, {"branch": 1, "at": "q = (2/5, 1/5, 1/5)", "equivalent_wavevectors": 24, "frequency_cm-1": 24, "speed_km_per_s": 1.2, "lifetime_ps": 8.0, "percent_of_heat": 3.4}, {"branch": 3, "at": "q = (1/5, 1/5, 1/5)", "equivalent_wavevectors": 8, "frequency_cm-1": 28, "speed_km_per_s": 1.7, "lifetime_ps": 8.8, "percent_of_heat": 3.1}], "heat_capacity_weighted_anharmonic_linewidth_percent_of_frequency": 4.1, "cubic_forces_at_classical_thermal_displacements_percent_of_harmonic": 27, "four_phonon_percent_of_heat_carrying_phonons_scattering": 8, "tunnelling_percent_of_conductivity": 26}, "structure": {"cell": {"a": 9.685}, "sites": [["K", "4a", 0.0715, 0.0715, 0.0715], ["K", "4a", 0.3155, 0.3155, 0.3155], ["K", "4a", 0.8243, 0.8243, 0.8243], ["Bi", "4a", 0.538, 0.538, 0.538], ["Se", "12b", 0.0006, 0.2253, 0.3859]], "relaxed_in": "r²SCAN+rVV10", "starting_structure": "a measured one from the Crystallography Open Database"}, "ground_state": {"method": "r²SCAN+rVV10", "program": "dft", "energy_above_hull_meV_per_atom": 0, "magnetic_order": "none"}, "notes_on_the_results": {"notes": ["The conductivity would be 7% higher without four-phonon scattering, and unchanged in the relaxation-time approximation.", "Our own correction for the longest sound waves, which phono3py's mesh samples poorly, gives 15% of the conductivity.", "The grains' walls are taken to scatter every phonon. The conductivity in grains includes 0.12 W/(m K) of tunnelling, which was calculated again with the walls' scattering added to the modes' widths.", "Tunnelling isn't calculated again for the mean values without four-phonon scattering and with one isotope of each element, but is held at 0.12 W/(m K).", "By the fitted force constants, the lowest optical mode at Γ is 31 cm⁻¹, with 60% of its kinetic energy on Bi and 32% on Se; and the lowest mode of the waves that double the cell, at X, is 23 cm⁻¹, moving the atoms mostly across the wavevector, with 46% of its kinetic energy on Bi, 39% on Se and 16% on K. Under 40 cm⁻¹ the fit can be off by tens of cm⁻¹, and can hide a weak instability. A mode can be low because its atoms are heavy, so these shares needn't show which atom is held most loosely.", "At 300 K its phonons are strongly damped. Heat then also shifts their frequencies, which is left out, and can change the value by a third or more.", "A separate calculation of its harmonic spectrum, by frozen waves, found no imaginary mode at its own wavevectors.", "The remaining notes are on the crystal's structure and ground state.", "The ground state's band edges weren't searched for again with spin–orbit coupling, so its gap with that may be too wide."]}, "run_times": {"this_property": ["Drawing of randomly displaced supercells: 3 s on 4 vCPUs (AMD EPYC).", "r²SCAN+rVV10 single point, 54 runs: from 33 s (112 atoms, 2 k-points) to 3.1 min (140 atoms, 2×2×2 k-mesh) on 16 vCPUs (Intel Xeon), summing to 63 min.", "r²SCAN DFPT permittivity and Born charges with their ground state (28 atoms, 3×3×3 k-mesh, further k-points of its own for the field's response): 43 s on 16 vCPUs (Intel Xeon).", "phono3py and FourPhonon, phonon Boltzmann transport with three-phonon scattering and randomly sampled four-phonon processes, after a fit of force constants to given forces (28 atoms, 125 three-phonon q-points): 1.7 min on 16 vCPUs (AMD EPYC).", "Together these used 17 vCPU-hours."]}}